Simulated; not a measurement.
{"formula": "Mg2SbH", "space_group": "P2_1/m", "property": "refractive index and optical absorption", "method": {"name": "r²SCAN by independent particles, moved to HSE06's gap, without excitons, local fields, phonons or spin–orbit coupling", "program": "our DFT code", "known_error": "In our tests on 54 crystals with direct gaps over 1.2 eV, it missed the refractive index measured below the gap by 3% on average, while Abbe numbers were about a quarter too high, and absorption near the edge was often only half the measured."}, "notes": ["If p, d or f levels of Sb form a band edge, spin–orbit coupling mixes them, which can brighten a weak or forbidden transition, though not one that parity forbids, and can shrink the spread between polarisations.", "The onsets share the error of HSE06's gap. In our tests on 150 semiconductors to which it gave 1 to 4 eV, HSE06 missed the measured gap by 0.3 eV on average, and was up to about 1 eV too narrow in ionic ones.", "Coordinates of k are in the reciprocal axes of the conventional cell.", "The remaining notes are on the crystal's structure and ground state.", "The gap in r²SCAN is typically 20 to 30% too narrow, by our tests."], "caution": "Some of these results are doubtful; see the notes after them.", "values": {"refractive_index_at_long_wavelengths": 2.73, "electronic_permittivity": 7.47, "refractive_index_at_589_nm": 3.12, "refractive_index_at_589_nm_by_polarisation": {"perpendicular to the bc plane": 2.76, "along c": 3.28, "along b": 3.29}, "birefringence_at_long_wavelengths": 0.352, "birefringence_at_589_nm": 0.527, "abbe_number": null, "onset_of_direct_absorption_at_1_per_μm_eV": 2.63, "onset_above_band_gap_eV": 0.42, "onset_of_direct_absorption_at_10_per_μm_eV": 3.1, "direct_absorption_at_589_nm_per_μm": 0, "efficiency_of_an_ideal_solar_cell_0.5_μm_thick_by_direct_absorption_percent": 8.7}, "structure": {"cell": {"a": 5.836, "b": 4.498, "c": 7.267, "beta": 109.02}, "sites": [["Mg", "2e", 0.1437, 0.25, 0.1723], ["Mg", "2e", 0.7441, 0.25, 0.422], ["Sb", "2e", 0.1418, 0.25, 0.7831], ["H", "2e", 0.4202, 0.25, 0.3821]], "relaxed_in": "r²SCAN", "starting_structure": "a calculated one from the Alexandria database"}, "ground_state": {"method": "r²SCAN", "program": "our DFT code", "energy_above_hull_meV_per_atom": 58, "magnetic_order": "none"}, "repeats": [{"of": "an absorption spectrum", "report": ["Where the record gives no value, any figure that this repeat has for it isn't a value either.", "Optical spectrum by independent particles, in VASP with r²SCAN, on the structure that r²SCAN relaxed in our DFT code, without excitons, local fields, phonons or spin–orbit coupling. It takes from our DFT code what the highest bands add to ε₁. VASP's own direct gap at our DFT code's k-point is 2.18 eV, against 2.19 in our DFT code. VASP's spectrum is moved to the first run's gaps in HSE06, which weren't repeated here. VASP's usual k-meshes left some of the spectrum's values unsettled, so they are all from a denser run.", "It gives: Kane energy of the transition across the least direct gap, 0.00 eV; absorption coefficient at 589 nm, 0.00 per μm; spread of the onset of absorption between polarisations, 0.27 eV; refractive index at 589 nm, 3.10; birefringence at 589 nm, 0.513; electronic permittivity by independent particles, 7.44; long-wave birefringence by independent particles, 0.345.", "What follows moves so much on a coarser k-mesh that VASP's result doesn't count as converged, and so it is set aside: photon energy at which absorption reaches 1 per μm, 2.74 eV (2.82 eV on the coarser); height of the onset of absorption above the band gap, 0.53 eV (0.60 eV on the coarser); limiting solar efficiency of a film 500 nm thick, 7.0% (6.2% on the coarser)."]}], "notes_on_the_results": {"notes": ["Every transition is moved up by 0.13 eV, which makes the least direct gap 2.32 eV, as in HSE06. The band gap in HSE06 is 2.22 eV, and without phonons nothing is absorbed between the two.", "The transition across r²SCAN's least direct gap, at the zone-boundary point k = (0.5, 0, 0), is forbidden or nearly so: its Kane energy 2|p|²/m is under 0.01 eV. The first transition at that point whose mean Kane energy is 1 eV or more lies 0.95 eV higher.", "Direct absorption that is under 1 per μm, but can still matter in a thick piece, begins at the least direct gap of 2.32 eV.", "Some polarisation reaches 1 per μm at 2.60 eV, and at 3.03 eV all of them do, a spread of 0.43 eV. The first polarisation lies along b and the last at 9° from a, 90° apart.", "Up to 9 eV, the mean ε₂, smoothed by 0.1 eV, has a peak of 21 at 3.8 eV.", "The mean index rises by 0.4229 from 656 to 486 nm, for an Abbe number of 5.0, which doesn't count, since the crystal absorbs at or near those wavelengths.", "Sunlight (AM1.5G) offers 10.3 mA/cm² above the band gap of 2.22 eV, of which a film 500 nm thick on a mirror, with no reflection at its front, absorbs 5.0 by direct transitions. With only the radiative loss of a perfect absorber with that gap, a film's efficiency would be 8.7%.", "Spin–orbit coupling, which is left out, narrows the least direct gap by 0.09 eV, and may move the onsets by as much.", "The remaining notes are on the crystal's structure and ground state.", "The crystal's relaxation began in space group P2_1 with 8 atoms in the primitive cell, and ended within 0.03 Å of the higher symmetry of space group P2_1/m."]}, "run_times": {"this_property": ["Our DFT code, HSE06 single point with band energies (8 atoms, 54 k-points, bands at 8 k-points): 7 s on 16 vCPUs (AMD EPYC).", "Our DFT code, r²SCAN single point with independent-particle optics (8 atoms, 96 k-points, 71 bands, k·p interpolation between the k-points): 66 s on 4 vCPUs (Intel Xeon).", "Our DFT code, r²SCAN single point with independent-particle optics (8 atoms, 96 k-points, 1 k-point for the optics, 14 empty bands): 25 s on 4 vCPUs (Intel Xeon).", "Together these used 7.9 vCPU-minutes."]}}